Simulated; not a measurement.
{"formula": "Cs2NpBr4Cl2", "space_group": "C2/m", "property": "relaxed structure and formation energy", "method": {"name": "r²SCAN+U (U = 1 eV on Np)", "program": "dft", "known_error": "On 18 oxides and halides of Np and Pu in our tests, each left out of the fit of its elements' energies, it missed measured formation enthalpies by 0.04 eV per atom on average, but, partly against estimated enthalpies, it put some halides 0.05 to 0.27 too low."}, "notes": ["A learned potential took the relaxation's first steps, and DFT finished it. No distortion of lower symmetry was looked for, except any that an order of spins or orbitals brings, so the crystal may be unstable against one.", "The values with spin–orbit coupling rest on a further run, with no atom moved and the spins started along c. All the others leave it out.", "The hull is built from a list of measured and predicted phases of these elements, in the same method. Most of those were relaxed by a learned potential and then loosely by DFT, which in a few left the potential's cell as it was.", "The energies of the metals with a U, and of O₂, F₂ and Cl₂, each have a shift that is fitted to measured formation enthalpies.", "In our tests on halides, partly against estimated enthalpies, the method favoured trivalent Np too much, by up to 0.25 eV per atom, which bears on the energy above the hull.", "The formation energy is relative to bcc Cs, Np's fitted energy, solid Br₂ and Cl₂'s fitted energy.", "Our list of phases has no other structure of this formula, so none was compared.", "The moments on neptunium are the spins alone, without the orbital moment, which opposes the spin and is usually as large or larger. The real moments on neptunium, and their order, may be quite different, or they may vanish.", "Neptunium has no stable isotope, so this crystal is radioactive.", "Its gap is called direct or indirect in the zone of the magnetic cell, which is twice as large as the crystal's primitive cell and folds its bands.", "The formation energy isn't corrected for spin–orbit coupling.", "In our tests on NpO₂ and PuO₂, the gap in r²SCAN+U was 0.9 to 1.4 eV too narrow (against the measured gaps in McCleskey et al., J. Appl. Phys. 113, 013515, 2013).", "With spin–orbit coupling a gap in r²SCAN+U is usually too narrow, so it needn't be nearer the real one than the gap without.", "r²SCAN+U can choose the wrong magnetic order, or give one to a crystal that really has none."], "caution": "Some of these results are doubtful; see the notes after them.", "values": {"formation_energy_eV_per_atom": -2.039, "energy_above_hull_meV_per_atom": 7, "band_gap_eV": 2.21, "gap_is_direct": true, "least_direct_gap_eV": 2.21, "density_g_per_cm3": 4.48, "volume_Å3_per_atom": 36.83, "magnetic_order": "antiferromagnetic", "kind_of_order_is_decided_in_this_method": false, "net_moment_μB_per_formula_unit": 0.0, "band_gap_with_spin_orbit_eV": 2.1, "dimensions_of_bonding": 3, "is_polar": false, "nearest_neighbours_Å": {"Np–Cl": 2.6, "Np–Br": 2.78, "Cs–Cl": 3.8}, "neighbours": {"Cs": "4 Cl (1 at 3.80, 2 at 3.93 and 1 at 4.00 Å) and 8 Br at 3.82 to 3.92 Å [CsCl₄Br₈ anticuboctahedron]", "Np": "2 Cl at 2.60 Å and 4 Br at 2.78 Å [NpCl₂Br₄ octahedron]", "Br": "1 Np at 2.78 Å and 4 Cs at 3.82 to 3.92 Å", "Cl": "1 Np at 2.60 Å and 4 Cs (1 at 3.80, 2 at 3.93 and 1 at 4.00 Å)"}, "lowest_mixture_of_other_formulas": [{"formula": "Cs2NpBr6", "space_group": "I4/mmm", "share_of_atoms": 0.667, "formation_energy_eV_per_atom": -1.923, "structure_is_from": "the Materials Project"}, {"formula": "Cs2NpCl6", "space_group": "P-3m1", "share_of_atoms": 0.333, "formation_energy_eV_per_atom": -2.292, "structure_is_by_analogy": true}], "energy_above_that_mixture_meV_per_atom": 7}, "structure": {"cell": {"a": 13.296, "b": 7.859, "c": 6.348, "beta": 91.99}, "sites": [["Cs", "4i", 0.3318, 0, 0.7357], ["Np", "2a", 0, 0, 0], ["Br", "8j", 0.0879, 0.2536, 0.7636], ["Cl", "4i", 0.1615, 0, 0.243]], "relaxed_in": "r²SCAN+U (U = 1 eV on Np)", "before_relaxation": {"source": "a calculated one from the Alexandria database", "space_group": "C2/m", "cell": {"a": 13.471, "b": 7.969, "c": 6.559, "beta": 93.09}, "sites": [["Cs", "4i", 0.3321, 0, 0.7346], ["Np", "2a", 0, 0, 0], ["Br", "8j", 0.0878, 0.2508, 0.7744], ["Cl", "4i", 0.158, 0, 0.2452]]}}, "notes_on_the_results": {"notes": ["The lowest orders that were compared lie within 1 meV per magnetic atom of each other, so in this method the crystal would order only below about 10 K, if at all, unless other pairs of spins couple more strongly.", "The magnetic order is undecided, since the lowest states are too close to rank with confidence.", "The gap depends on the order: in r²SCAN+U and on the same k-points, another state, with a net moment of 3.0 μB per formula unit, has a gap that is 0.20 eV narrower.", "Occupations of the f shells' natural orbitals, out of 1 for each spin, with U = 1 eV on Np: Np, majority 1.00 × 3, 0.16, 0.15 × 2, 0.00 and minority 0.10, 0.09 × 2, 0.03 × 3, 0.00. These 5f orbitals are found without spin–orbit coupling, which would mix them, so the real states are combinations of them.", "The electrons with a U may settle in several states, and this is the lowest that a search found in this cell."]}, "run_times": {"relaxation_and_ground_state": ["The learned potential PET-OMat, first guess at the structure, which DFT may not use (9 atoms): 13 s on 4 vCPUs (AMD EPYC).", "r²SCAN+U single point, 11 runs: from 18 s (9 atoms, 24 k-points, spin-polarised, light settings) to 43 s (18 atoms, 15 k-points, spin-polarised, light settings) on 4 vCPUs, summing to 5.7 min.", "r²SCAN+U single point, 4 runs (18 atoms, spin-polarised, light settings): from 12 s (12 k-points) to 27 s (18 k-points) on 16 vCPUs (Intel Xeon), summing to 69 s.", "r²SCAN+U search for the lowest filling of the orbitals, 2 runs (spin-polarised, light settings): 14 s (9 atoms, 9 k-points) and 44 s (18 atoms, 6 k-points) on 4 vCPUs.", "r²SCAN+U relaxation, 4 runs (spin-polarised): from 51 s (9 atoms, 120 k-points, 2 steps) to 5.0 min (18 atoms, 64 k-points, 2 steps) on 16 vCPUs (Intel Xeon), summing to 8.7 min.", "r²SCAN+U single point with band energies, 3 runs (18 atoms, spin-polarised): from 34 s (12 k-points, bands at 12 k-points) to 2.4 min (64 k-points, bands at 76 k-points) on 16 vCPUs (Intel Xeon), summing to 4.8 min.", "r²SCAN+U+SOC single point with band energies (18 atoms, 12 k-points, bands at 12 k-points): 4.2 min on 16 vCPUs (Intel Xeon).", "r²SCAN+U+SOC single point with band energies (18 atoms, 12 k-points, with a search for the band edges over many further k-points): 35 min on 32 vCPUs (Intel Xeon).", "Together these used 24 vCPU-hours."]}}